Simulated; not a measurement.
{"formula": "Ag2SiF6", "space_group": "C2/m", "property": "effective masses", "method": {"name": "r²SCAN without spin–orbit coupling or phonons, as the bare bands' conductivity masses, averaged over each edge's carriers at 300 K", "program": "The DFT code and BoltzTraP2 26.3.1", "known_error": "We have no test on bands as narrow as its holes', whose masses depend strongly on the functional, and whose real carriers often hop as small polarons, while in our tests the electrons' masses of 12 semiconductors were 8% off HSE06's."}, "notes": ["A carrier's mass is the harmonic mean over directions.", "The distance to the next band is the least at one k-point, among the states within 0.1 eV of the edge.", "A density-of-states mass gives the effective density of states at 300 K, and can lie under the conductivity mass where a band isn't parabolic.", "Coordinates of k are in the reciprocal axes of the conventional cell.", "The remaining notes are on the crystal's structure and ground state.", "r²SCAN puts Cu's and Ag's filled d levels too high, so such a compound's gap is typically 1 to 2 eV too narrow, and can close."], "structure": {"cell": {"a": 9.437, "b": 5.348, "c": 5.894, "beta": 128.36}, "sites": [["Ag", "4i", 0.222, 0, 0.7162], ["Si", "2a", 0, 0, 0], ["F", "4i", 0.219, 0, 0.3042], ["F", "8j", 0.048, 0.2238, 0.8531]], "relaxed_in": "r²SCAN", "starting_structure": "a calculated one from the Alexandria database"}, "values": {"electron_mass_mₑ": 0.56, "electron_masses_by_direction_mₑ": {"at 2° from c": 0.51, "along b": 0.59, "at 2° from the normal to the bc plane": 0.61}, "electron_density_of_states_mass_mₑ": 0.56, "effective_density_of_conduction_states_at_300_K_per_cm3": 1.1e+19, "conduction_bottom_at": "Γ", "distance_to_the_next_conduction_band_eV": 3.62, "hole_mass_mₑ": 12, "hole_masses_by_direction_mₑ": {"at 11° from the normal to the ab plane": 7.5, "along b": 16, "at 11° from a": 21}, "hole_density_of_states_mass_mₑ": 11, "effective_density_of_valence_states_at_300_K_per_cm3": 9.2e+20, "valence_top_at": "zone-boundary point k = (1, 0, 0)", "distance_to_the_next_valence_band_eV": 0.01}, "ground_state": {"method": "r²SCAN", "program": "dft", "energy_above_hull_meV_per_atom": 0, "magnetic_order": "none"}, "notes_on_the_results": {"notes": ["The remaining notes are on the crystal's structure and ground state.", "The crystal's relaxation began in space group P2_1/c with 18 atoms in the primitive cell, and ended within 0.03 Å of the higher symmetry of space group C2/m."]}, "run_times": {"this_property": ["r²SCAN single point with band energies, 2 runs (9 atoms, 75 k-points): 12 s (bands at 129 k-points) and 16 s (bands at 150 k-points) on 4 vCPUs (AMD EPYC).", "r²SCAN single point with band energies, 3 runs (9 atoms, 75 k-points): from 7 s (bands at 320 k-points) to 13 s (bands at 307 k-points) on 16 vCPUs, summing to 29 s.", "BoltzTraP2, band interpolation and Boltzmann transport (9 atoms, 10 bands, 546 irreducible k-points): 11 s on 4 vCPUs (AMD EPYC).", "Together these used 10 vCPU-minutes."]}}